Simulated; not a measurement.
{"formula": "Mg2RuH6", "space_group": "Fm-3m", "property": "lattice thermal conductivity", "of": {"temperature_K": 300}, "method": {"name": "harmonic phonons by finite displacements in r²SCAN", "program": "Our DFT code for the forces and phonopy 4.13 for the interpolation, with our own scripts for the force constants and sums", "known_error": "In our tests of r²SCAN, 11 of 136 crystals with a measured structure had an imaginary mode, and in 7 crystals whose lowest mode was at 20i to 73i cm⁻¹, VASP's lay within 9 cm⁻¹ of it."}, "notes": ["The remaining notes are on the crystal's structure and ground state.", "The gap in r²SCAN is typically 20 to 30% too narrow, by our tests."], "caution": "Some of these results are doubtful; see the notes after them.", "values": {"conductivity_W_per_m_K": null}, "structure": {"cell": {"a": 6.605}, "sites": [["Mg", "8c", 0.25, 0.25, 0.25], ["Ru", "4a", 0, 0, 0], ["H", "24e", 0.2526, 0, 0]], "relaxed_in": "r²SCAN", "starting_structure": "a calculated one from the Materials Project"}, "ground_state": {"method": "r²SCAN", "program": "our DFT code", "energy_above_hull_meV_per_atom": 0, "magnetic_order": "none"}, "notes_on_the_results": {"notes": ["No conductivity was calculated, since the Boltzmann equation needs every phonon to be real.", "There are imaginary modes at 5 of the 11 wavevectors that were calculated. The lowest calculated mode is 212i cm⁻¹ at Γ. It has 100% of its kinetic energy on H. H moves furthest. So the crystal would distort at 0 K, unless zero-point motion prevents it. Heat can make such a structure stable, which harmonic phonons can't show."]}, "run_times": {"this_property": ["Our DFT code, r²SCAN single point, 12 runs: from 7 s (9 atoms, 128 k-points) to 19 s (18 atoms, 64 k-points) on 4 vCPUs (AMD EPYC), summing to 2.9 min.", "Our DFT code, r²SCAN single point, 44 runs: from 7 s (36 atoms, 32 k-points) to 19 s (72 atoms, 16 k-points) on 16 vCPUs, summing to 9.7 min.", "Our DFT code, r²SCAN DFPT permittivity and Born charges with their ground state (9 atoms, 5×5×5 k-mesh, further k-points of its own for the field's response): 16 s on 4 vCPUs (AMD EPYC).", "phonopy, phonon spectrum and thermal properties from given force constants (9 atoms): 4 s on 4 vCPUs (AMD EPYC).", "phonopy, phonon density of states from given force constants (9 atoms): 9 s on 4 vCPUs (AMD EPYC).", "Together these used 2.8 vCPU-hours."]}}